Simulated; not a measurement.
{"formula": "Sr3Np2PuN6", "space_group": "C2/m", "property": "band gap", "method": {"name": "HSE06, without phonons or spin–orbit coupling", "program": "dft", "known_error": "We have no test on such magnets, and in our tests on four magnetic dioxides of actinides HSE06 missed the measured gap by 0.3 eV on average."}, "notes": ["The least direct gap is taken within one spin.", "HSE06 with spin–orbit coupling isn't set up here for magnets.", "Spin–orbit coupling, which is left out, splits a partly filled f shell, and may change this gap markedly.", "Coordinates of k are in the reciprocal axes of the conventional cell.", "The remaining notes are on the crystal's structure and ground state.", "A partly filled 5f shell has several states in r²SCAN, and a calculation can end in one that is up to 0.1 eV per atom above the lowest, with another gap and another ranking of the magnetic orders. In our tests, r²SCAN's volumes for metals with moments on uranium, plutonium or americium ran from 6% too small to 15% too large.", "The ground state's moments on neptunium and plutonium are the spins alone, without the orbital moments that spin–orbit coupling brings. The real moments on neptunium and plutonium, and their order, may be quite different, and in many such metals they vanish.", "DFT can miss strong correlation in the 5f bands of neptunium and plutonium, so the real states at the Fermi level may be quite different.", "r²SCAN can give a metal moments that are too large, or that the real one lacks, and can choose the wrong order."], "values": {"band_gap_eV": 0.73, "gap_type": "indirect, but nearly direct", "valence_top_at": "zone-boundary point k = (0.5, 0.5, 0)", "conduction_bottom_at": "zone-boundary point k = (1, 0, 0)", "least_direct_gap_eV": 0.76, "least_direct_gap_at": "zone-boundary point k = (0.5, 0.5, 0)", "band_gap_with_spin_orbit_eV": null}, "structure": {"cell": {"a": 15.751, "b": 3.573, "c": 7.287, "beta": 104.8}, "sites": [["Sr", "2a", 0, 0, 0], ["Sr", "4i", 0.3338, 0, 0.667], ["Np", "4i", 0.3335, 0, 0.1669], ["Pu", "2c", 0, 0, 0.5], ["N", "4i", 0.1581, 0, 0.6122], ["N", "4i", 0.178, 0, 0.0576], ["N", "4i", 0.4861, 0, 0.2681]], "relaxed_in": "r²SCAN", "starting_structure": "a calculated one from the Alexandria database"}, "ground_state": {"method": "r²SCAN", "program": "dft", "energy_above_hull_meV_per_atom": 2, "band_gap_eV": 0.0, "band_gap_with_spin_orbit_eV": 0.0, "magnetic_order": "ferromagnetic"}, "notes_on_the_results": {"notes": ["Both edges belong to the majority spin.", "HSE06 was started in more than one way, since it can stay in whichever state of an open shell it begins with.", "The run that is given began from a filling of the orbitals that a search in PBEsol+U had found, with a U on the d or f orbitals in its semilocal first stage alone.", "It ends 2.0 meV per atom below the state that HSE06 reaches from r²SCAN's moments alone, on the same structure.", "The structure was relaxed as a metal's, since r²SCAN leaves it no gap.", "The remaining notes are on the crystal's structure and ground state.", "Spin–orbit coupling takes the ground state's density of states at the Fermi level from 0.35 to 0.43 per eV per atom."]}, "run_times": {"this_property": ["HSE06 single point with band energies, 3 runs (12 atoms, 80 k-points, spin-polarised): from 12 min to 51 min (both of those: bands at 13 k-points) on 16 vCPUs, summing to 99 min.", "PBEsol+U single point, 2 runs (12 atoms, 15 k-points, spin-polarised): 6 to 47 s each on 4 vCPUs (AMD EPYC).", "PBEsol+U search for the lowest filling of the orbitals (12 atoms, 15 k-points, spin-polarised, light settings): 51 s on 4 vCPUs (AMD EPYC).", "Together these used 26 vCPU-hours."]}}